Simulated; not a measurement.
{"material": "amorphous SiO₂/largely crystalline HfO₂ with an oxide layer of 75% Tb and 25% Ca", "family": "dipole layers between amorphous silica and largely crystalline hafnia", "design": {"dopant": "Tb", "codopant": "Ca", "share": 25}, "added_cations_1e14_per_cm2": {"Ca": 1.81, "Tb": 5.44}, "method": "Learned potentials made this structure. NEP89 quenched the two films, and PET-MAD relaxed them, and then, with every mass set to 25 u, melted the middle of the stack at 5000 K, held it at 3200 K for 4.5 ps, cooled it to 1400 K in 9 ps and then to 100 K, and relaxed it. r²SCAN in our DFT code at 500 eV (PAW, Γ point, dipole correction) then relaxed it for up to 12 steps, towards 0.12 eV/Å. Atoms tagged 0 stayed where the potentials put them, and those tagged 2 moved as one body. The undoped stacks' and crystalline oxides' values were calculated beforehand in our DFT code, with the same PAW files. A threshold shift is the vacuum step of a blank, which is the same stack with a layer of HfO₂, less this stack's. The learned potential is poor for open 4f shells, so it melted Y in place of Tb, and only the DFT relaxation tells the two apart. There Tb is trivalent, with its 4f electrons held in the core, so their levels are left out of the gap.", "check_against_measurements": "This method missed its check: for six elements, differences between mean shifts were 0.32 V off, where 0.25 was allowed and predicting no change gives 0.44. That supports a large change's direction, and not its size. The other quantities are unchecked. No measured shift was compared for Ca. No measured shift was compared for Tb.", "limits": "There is no silicon channel, gate metal or fixed charge, and the layer was put at the interface by hand. The potentials have no explicit long-range electrostatics. PET-MAD's energies favour large dipoles more than r²SCAN's do, so it probably exaggerates differences between layers. The slab's free faces can set its gap. The melt's height is fixed by an assumed volume for each oxide, which the added thickness mostly repeats.", "note": "This is one small glass. Its step scatters from glass to glass by 0.6 to 1.2 V, depending on the layer, so only the mean of many is a prediction. A state's shares are as our DFT code divides it among the atoms, and another division would give other shares.", "caution": "Some of these results are doubtful; see the notes after them.", "zero_of_the_shifts": "The blank only adds HfO₂ to HfO₂, which should shift nothing, yet its vacuum step lies 0.26 ± 0.05 V from that of the stack with no layer, for an unknown cause. So the zero of these shifts is unsure by about that much, and those from the blank were mostly more negative than the measured ones.", "threshold_shift_of_all_cells_V": {"mean": -0.544, "standard_error": 0.074, "cells": 127, "mean_from_the_stack_with_no_layer": -0.282}, "r2SCAN": {"vacuum_step_hafnia_less_silica_eV": -0.288, "slab_gap_eV": 4.013, "highest_filled_state_shares": {"Si": 0.0, "O": 0.96, "Hf": 0.04, "Tb": 0.0, "Ca": 0.0}, "lowest_empty_state_shares": {"Si": 0.04, "O": 0.55, "Hf": 0.28, "Tb": 0.11, "Ca": 0.02}, "threshold_shift_V": -1.312, "largest_force_left_eV_per_angstrom": 0.072, "dopants": {"Ca": {"effective_coordination_number": 4.71, "oxygen_bond_angstrom": 2.388, "share_of_its_oxygens_on_Si": 0.62, "share_of_its_oxygens_on_Hf": 0.5}, "Tb": {"effective_coordination_number": 5.07, "oxygen_bond_angstrom": 2.285, "share_of_its_oxygens_on_Si": 0.5, "share_of_its_oxygens_on_Hf": 0.62}}, "Si_O_Si_bridges": 41, "oxygens_on_one_Si": 14, "O_O_bonds": 0}, "structure_from_the_learned_potentials": {"cell_angstrom": [10.5, 10.5, 29.0], "elements": "Si Si Si Si O Si O O O O O O O O Si O Si O O O O Si Si O Si O Si Si O Si O Si O O Si O O Si Si O Si O O O Si O Si O O O O O O O O Si O O O Si O O O O O O Si O O O Si O O O O Hf Hf Hf O O Hf O Hf O Hf O O Hf O O Hf Hf O O Hf Hf O O Hf Hf O O O O Hf O O Hf O Hf O O Hf O O O O O O O Hf O O O O Hf Hf O O O O O Hf Hf O O O O O O O O Hf Hf O O O Tb Tb O O O Tb O Ca Tb Ca O O O Tb O Tb", "tags": "1011010101001010100110011001000000101001000111001101111100101101010111101222222221111221111221211111112211122121212122121112112122111222121222221111111111111111111", "positions_angstrom": [[4.252, 1.263, 10.99], [0.029, 0.477, 6.211], [2.542, 9.943, 15.615], [1.402, 1.11, 9.862], [0.359, 4.674, 5.572], [9.517, 2.612, 10.975], [9.82, 3.483, 7.594], [8.927, 1.164, 11.477], [0.684, 6.24, 7.781], [6.961, 10.347, 12.245], [0.181, 1.954, 5.559], [3.672, 9.9, 7.863], [10.143, 7.518, 10.105], [10.15, 7.222, 5.582], [4.425, 3.908, 9.492], [7.643, 7.976, 5.66], [10.317, 6.161, 9.177], [6.54, 6.491, 7.458], [8.519, 3.264, 5.291], [4.834, 10.466, 10.174], [1.235, 8.449, 12.056], [5.299, 6.483, 8.47], [2.772, 0.63, 7.261], [4.499, 1.395, 12.567], [8.272, 10.168, 11.348], [7.267, 3.893, 7.513], [9.726, 9.904, 8.732], [1.941, 4.924, 11.1], [4.418, 3.445, 7.962], [9.18, 8.419, 6.087], [9.658, 9.838, 5.411], [4.358, 3.107, 6.392], [4.987, 6.878, 5.38], [2.139, 1.494, 8.49], [9.829, 6.456, 16.53], [1.559, 10.446, 6.419], [3.824, 8.313, 12.716], [0.732, 6.16, 6.151], [6.57, 6.749, 5.87], [5.236, 8.008, 9.079], [3.713, 6.039, 6.042], [9.44, 8.628, 7.706], [3.912, 6.239, 7.646], [4.919, 2.609, 10.335], [4.2, 9.248, 9.282], [2.637, 6.344, 11.527], [8.556, 4.02, 8.468], [9.779, 0.637, 7.655], [1.035, 9.674, 15.169], [9.246, 9.099, 12.159], [2.232, 6.563, 5.65], [0.431, 2.312, 10.29], [5.356, 5.271, 9.57], [3.642, 8.774, 15.538], [8.482, 3.205, 9.863], [10.265, 7.863, 11.711], [7.074, 5.351, 5.22], [8.817, 5.601, 8.791], [9.874, 6.7, 12.733], [9.993, 3.36, 5.982], [0.57, 5.173, 10.233], [2.594, 1.093, 10.963], [3.708, 4.437, 5.694], [0.552, 10.211, 9.66], [3.584, 1.677, 6.303], [9.472, 3.348, 12.387], [7.146, 3.866, 5.888], [2.953, 4.22, 10.05], [2.97, 8.619, 10.129], [8.432, 9.865, 9.751], [2.73, 7.974, 11.6], [5.812, 2.971, 5.658], [2.876, 2.913, 18.5], [0.695, 6.61, 23.727], [7.698, 6.609, 23.72], [4.198, 10.49, 22.25], [5.947, 2.655, 23.35], [7.697, 10.492, 22.251], [5.947, 4.126, 21.957], [9.45, 6.654, 21.764], [9.446, 2.655, 23.357], [9.366, 5.694, 17.917], [2.37, 6.836, 19.642], [9.699, 3.11, 18.784], [6.757, 7.259, 16.509], [5.948, 6.653, 21.764], [9.448, 4.126, 21.966], [4.305, 4.42, 18.497], [7.519, 4.173, 16.524], [5.682, 8.322, 17.882], [5.975, 4.078, 15.137], [7.698, 5.24, 22.247], [7.693, 3.803, 23.777], [0.524, 0.169, 19.835], [0.698, 5.242, 22.253], [7.738, 3.994, 18.432], [7.25, 9.054, 15.713], [7.813, 7.822, 19.368], [9.406, 6.705, 19.741], [0.65, 9.438, 18.21], [4.23, 4.313, 14.102], [7.557, 1.916, 18.293], [2.444, 1.406, 21.768], [2.446, 9.378, 21.966], [9.33, 1.201, 19.411], [4.204, 8.007, 19.912], [0.746, 5.482, 20.051], [0.695, 10.493, 22.253], [5.949, 1.403, 21.767], [4.104, 9.421, 18.413], [2.444, 6.657, 21.769], [5.165, 0.69, 17.667], [4.197, 5.241, 22.248], [4.738, 3.495, 16.728], [4.199, 6.607, 23.723], [9.489, 0.076, 17.7], [9.446, 9.377, 21.961], [4.198, 3.8, 23.776], [4.363, 0.139, 20.03], [5.948, 9.375, 21.96], [5.953, 1.339, 19.609], [7.63, 0.298, 20.153], [6.046, 5.746, 18.102], [0.697, 1.36, 23.728], [7.789, 5.303, 20.115], [5.989, 7.036, 19.68], [2.447, 2.654, 23.353], [3.283, 0.782, 14.967], [7.696, 9.051, 23.778], [0.694, 9.052, 23.778], [8.572, 6.693, 15.509], [5.831, 3.32, 19.35], [3.441, 1.95, 16.832], [2.446, 7.905, 23.354], [4.198, 9.05, 23.777], [0.697, 3.803, 23.78], [4.184, 5.536, 20.16], [7.697, 1.36, 23.727], [5.675, 6.277, 15.286], [4.196, 1.358, 23.722], [2.447, 4.127, 21.964], [9.447, 1.406, 21.77], [5.948, 7.903, 23.35], [9.446, 7.904, 23.35], [6.208, 1.941, 14.971], [2.638, 5.58, 18.034], [2.432, 0.052, 17.247], [7.29, 0.692, 16.47], [9.435, 4.976, 13.855], [0.286, 5.371, 15.803], [0.441, 7.998, 19.609], [2.415, 8.324, 18.21], [2.896, 2.765, 13.697], [1.997, 2.955, 15.921], [3.674, 6.651, 14.362], [7.645, 1.922, 13.308], [5.006, 9.986, 13.692], [1.702, 4.084, 12.444], [7.429, 4.117, 13.771], [10.269, 7.976, 16.872], [1.014, 4.077, 17.746], [8.716, 0.709, 14.737], [9.44, 9.208, 14.847]]}, "structure_after_r2SCAN": {"cell_angstrom": [10.5, 10.5, 29.0], "elements": "Si Si Si Si O Si O O O O O O O O Si O Si O O O O Si Si O Si O Si Si O Si O Si O O Si O O Si Si O Si O O O Si O Si O O O O O O O O Si O O O Si O O O O O O Si O O O Si O O O O Hf Hf Hf O O Hf O Hf O Hf O O Hf O O Hf Hf O O Hf Hf O O Hf Hf O O O O Hf O O Hf O Hf O O Hf O O O O O O O Hf O O O O Hf Hf O O O O O Hf Hf O O O O O O O O Hf Hf O O O Tb Tb O O O Tb O Ca Tb Ca O O O Tb O Tb", "tags": "1011010101001010100110011001000000101001000111001101111100101101010111101222222221111221111221211111112211122121212122121112112122111222121222221111111111111111111", "positions_angstrom": [[4.301, 1.249, 10.962], [0.029, 0.477, 6.211], [2.378, 9.983, 15.415], [1.413, 1.112, 9.875], [0.359, 4.674, 5.572], [9.471, 2.556, 10.962], [9.82, 3.483, 7.594], [8.843, 1.111, 11.386], [0.684, 6.24, 7.781], [6.877, 10.206, 12.1], [0.181, 1.954, 5.559], [3.672, 9.9, 7.863], [10.158, 7.536, 10.049], [10.15, 7.222, 5.582], [4.429, 3.913, 9.488], [7.643, 7.976, 5.66], [10.307, 6.168, 9.153], [6.54, 6.491, 7.458], [8.519, 3.264, 5.291], [4.83, 10.463, 10.118], [1.204, 8.429, 12.022], [5.299, 6.483, 8.47], [2.772, 0.63, 7.261], [4.672, 1.362, 12.509], [8.225, 10.107, 11.279], [7.267, 3.893, 7.513], [9.726, 9.904, 8.732], [1.893, 4.91, 11.035], [4.418, 3.445, 7.962], [9.18, 8.419, 6.087], [9.658, 9.838, 5.411], [4.358, 3.107, 6.392], [4.987, 6.878, 5.38], [2.139, 1.494, 8.49], [9.648, 6.541, 16.281], [1.559, 10.446, 6.419], [3.786, 8.277, 12.638], [0.732, 6.16, 6.151], [6.57, 6.749, 5.87], [5.235, 8.003, 9.078], [3.713, 6.039, 6.042], [9.44, 8.628, 7.706], [3.912, 6.239, 7.646], [4.946, 2.61, 10.311], [4.193, 9.234, 9.264], [2.582, 6.334, 11.447], [8.556, 4.02, 8.468], [9.779, 0.637, 7.655], [0.882, 9.73, 14.928], [9.234, 9.082, 12.105], [2.232, 6.563, 5.65], [0.414, 2.282, 10.317], [5.358, 5.272, 9.57], [3.47, 8.8, 15.439], [8.461, 3.177, 9.838], [10.243, 7.834, 11.662], [7.074, 5.351, 5.22], [8.817, 5.601, 8.791], [9.811, 6.638, 12.609], [9.993, 3.36, 5.982], [0.542, 5.14, 10.156], [2.626, 1.131, 10.981], [3.708, 4.437, 5.694], [0.552, 10.217, 9.662], [3.584, 1.677, 6.303], [9.362, 3.28, 12.361], [7.146, 3.866, 5.888], [2.948, 4.194, 10.031], [2.933, 8.622, 10.072], [8.41, 9.808, 9.69], [2.688, 7.96, 11.535], [5.812, 2.971, 5.658], [2.718, 2.993, 18.253], [0.517, 6.656, 23.421], [7.52, 6.655, 23.414], [4.02, 10.536, 21.943], [5.769, 2.701, 23.044], [7.52, 10.538, 21.945], [5.77, 4.172, 21.651], [9.272, 6.7, 21.458], [9.269, 2.7, 23.05], [9.176, 5.759, 17.645], [2.201, 6.899, 19.35], [9.52, 3.187, 18.505], [6.563, 7.342, 16.22], [5.771, 6.699, 21.458], [9.27, 4.172, 21.66], [4.147, 4.502, 18.206], [7.438, 4.28, 16.19], [5.545, 8.393, 17.615], [5.809, 4.157, 14.882], [7.52, 5.286, 21.94], [7.516, 3.848, 23.471], [0.333, 0.24, 19.559], [0.52, 5.288, 21.946], [7.566, 4.082, 18.126], [6.928, 9.127, 15.344], [7.652, 7.887, 19.062], [9.244, 6.781, 19.451], [0.474, 9.514, 17.955], [4.073, 4.343, 13.846], [7.389, 2.016, 18.03], [2.266, 1.452, 21.461], [2.268, 9.424, 21.66], [9.147, 1.282, 19.134], [4.04, 8.053, 19.605], [0.582, 5.526, 19.713], [0.518, 10.538, 21.946], [5.771, 1.449, 21.46], [3.936, 9.457, 18.115], [2.266, 6.703, 21.462], [4.989, 0.748, 17.382], [4.02, 5.287, 21.942], [4.564, 3.555, 16.452], [4.021, 6.653, 23.416], [9.308, 0.149, 17.407], [9.269, 9.423, 21.654], [4.02, 3.846, 23.469], [4.194, 0.187, 19.729], [5.77, 9.421, 21.654], [5.772, 1.406, 19.328], [7.448, 0.355, 19.84], [5.882, 5.799, 17.79], [0.519, 1.406, 23.421], [7.6, 5.37, 19.81], [5.836, 7.088, 19.389], [2.269, 2.7, 23.046], [3.177, 0.772, 14.763], [7.518, 9.097, 23.471], [0.516, 9.098, 23.472], [8.39, 6.811, 15.263], [5.649, 3.385, 19.054], [3.292, 1.994, 16.629], [2.268, 7.951, 23.048], [4.02, 9.095, 23.47], [0.52, 3.849, 23.474], [4.016, 5.594, 19.863], [7.52, 1.406, 23.42], [5.478, 6.334, 15.026], [4.019, 1.404, 23.415], [2.27, 4.173, 21.657], [9.269, 1.452, 21.464], [5.77, 7.949, 23.044], [9.268, 7.95, 23.044], [6.046, 2.037, 14.814], [2.496, 5.668, 17.722], [2.227, 0.126, 17.022], [7.14, 0.753, 16.233], [9.175, 4.947, 13.743], [0.109, 5.452, 15.572], [0.267, 8.068, 19.354], [2.223, 8.392, 17.949], [2.765, 2.737, 13.532], [1.865, 2.985, 15.655], [3.424, 6.592, 14.226], [7.26, 1.928, 13.017], [5.004, 9.839, 13.695], [1.573, 4.085, 12.35], [7.14, 4.157, 13.414], [10.082, 8.053, 16.632], [0.847, 4.162, 17.508], [8.482, 0.765, 14.452], [9.261, 9.29, 14.602]]}, "notes_on_the_results": {"known_limit": "Where our DFT code holds a lanthanide's 4f shell in the core, it uses pslibrary's PAW files with an added f projector. That projector was set by agreement with VASP, so a repeat in VASP isn't wholly independent. "}, "run_times": ["melt and quench of 2 cells with the learned potential PET-MAD, 64 runs (163 atoms): 2,043 to 5,479 s each on 4 vCPUs (AMD EPYC, Intel Xeon).", "r²SCAN relaxation in our DFT code, 127 runs (163 atoms): 131 to 1,026 s each on 16 vCPUs (AMD EPYC, Intel Xeon).", "HSE06 single point in our DFT code, 4 runs (163 atoms): 568 to 912 s each on 16 vCPUs (AMD EPYC, Intel Xeon)."]}